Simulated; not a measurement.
{"formula": "CsAl3(Se2O5)3(SeO3)2", "space_group": "P-62c", "property": "effective masses", "method": {"name": "r²SCAN without spin–orbit coupling or phonons, as the bare bands' conductivity masses, averaged over each edge's carriers at 300 K", "program": "The DFT code and BoltzTraP2 26.3.1"}, "notes": ["A carrier's mass is the harmonic mean over directions.", "The distance to the next band is the least at one k-point, among the states within 0.1 eV of the edge.", "A density-of-states mass gives the effective density of states at 300 K, and can lie under the conductivity mass where a band isn't parabolic.", "The remaining notes are on the crystal's structure and ground state.", "The gap in r²SCAN is typically 20 to 30% too narrow, by our tests."], "caution": "Some of these results are doubtful; see the notes after them.", "values": {"electron_mass_mₑ": 5.5, "electron_masses_by_direction_mₑ": {"in the ab plane": 7.7, "along c": 3.5}, "electron_density_of_states_mass_mₑ": 5.3, "effective_density_of_conduction_states_at_300_K_per_cm3": 3.1e+20, "conduction_bottom_at": "Γ", "distance_to_the_next_conduction_band_eV": 0.0, "hole_mass_mₑ": 6.3, "hole_masses_by_direction_mₑ": {"in the ab plane": 8.2, "along c": 4.3}, "hole_density_of_states_mass_mₑ": 4.3, "effective_density_of_valence_states_at_300_K_per_cm3": 2.2e+20, "valence_top_at": "Γ", "distance_to_the_next_valence_band_eV": 0.0}, "structure": {"cell": {"a": 10.485, "c": 10.375}, "sites": [["Cs", "2a", 0, 0, 0], ["Al", "6g", 0.4126, 0, 0], ["Se", "4f", "1/3", "2/3", 0.0269], ["Se", "6h", 0.1394, 0.3727, 0.25], ["Se", "6h", 0.4247, 0.3695, 0.25], ["O", "6h", 0.0314, 0.7738, 0.25], ["O", "12i", 0.0279, 0.2924, 0.1241], ["O", "12i", 0.0431, 0.5627, 0.1269], ["O", "12i", 0.1986, 0.5154, 0.5493]], "relaxed_in": "r²SCAN", "starting_structure": "a measured one from the Crystallography Open Database"}, "ground_state": {"method": "r²SCAN", "program": "dft", "energy_above_hull_meV_per_atom": 0, "magnetic_order": "none"}, "notes_on_the_results": {"on_the_method": {"known_error": "We have no test on bands as narrow as its electrons' and holes', whose masses depend strongly on the functional, and whose real carriers often hop as small polarons."}}, "run_times": {"this_property": ["r²SCAN single point with band energies, 6 runs (66 atoms, 3×3×3 k-mesh): from 16 s (bands at 12 k-points) to 13 min (bands at 320 k-points) on 16 vCPUs, summing to 30 min.", "BoltzTraP2, band interpolation and Boltzmann transport (66 atoms, 12 bands, 74 irreducible k-points): 3 s on 4 vCPUs (AMD EPYC).", "Together these used 7.9 vCPU-hours."]}}